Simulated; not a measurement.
{"formula": "Ag2In2GeS6", "space_group": "Cc", "property": "surface energy and band edges", "of": {"face": "(1 1 0)", "terminations": ["S, with Ge at 0.58 Å beneath it as cut", "2 Ag, with 2 S at 1.05 Å beneath it as cut"]}, "method": {"name": "r²SCAN on a slab", "program": "dft"}, "notes": ["The cut breaks 5.9 Ag–S (2.56 to 2.74 Å) and 1.2 Ge–S (2.21 Å) bonds per nm², for the two new faces together.", "The slab's two sides differ, so its energy and stress are their means, and any pair of numbers is in the order of the terminations.", "The slab is bare and stoichiometric. A learned potential (PET-OMat) chose its cut.", "The remaining notes are on the crystal's structure and ground state.", "r²SCAN puts Cu's and Ag's filled d levels too high, so such a compound's gap is typically 0.6 to 1.1 eV too narrow, and can close."], "caution": "Some of these results are doubtful; see the notes after them.", "structure": {"cell": {"a": 12.338, "b": 7.255, "c": 12.313, "beta": 109.51}, "sites": [["Ag", "4a", 0, 0.0888, 0], ["Ag", "4a", 0.1991, 0.2845, 0.6499], ["In", "4a", 0.0192, 0.4062, 0.3017], ["In", "4a", 0.3398, 0.0652, 0.9984], ["Ge", "4a", 0.2724, 0.235, 0.2431], ["S", "4a", 0.0085, 0.2613, 0.4812], ["S", "4a", 0.1985, 0.0065, 0.8007], ["S", "4a", 0.2005, 0.2579, 0.0542], ["S", "4a", 0.2207, 0.4841, 0.3175], ["S", "4a", 0.3929, 0.2243, 0.6142], ["S", "4a", 0.4608, 0.2405, 0.2961]], "relaxed_in": "r²SCAN", "starting_structure": "a calculated one from the Materials Project", "slab": {"atoms": 66, "thickness_A": 18.5, "surface_cell": {"a": 7.16, "b": 12.31, "gamma": 73.3}}}, "values": {"mean_surface_energy_J_per_m2": null, "ionisation_energy_eV": null, "electron_affinity_eV": null}, "ground_state": {"method": "r²SCAN", "program": "dft", "energy_above_hull_meV_per_atom": 0, "magnetic_order": "none"}, "notes_on_the_results": {"notes": ["As cut, the slab has an electric field inside, from a polar cut or from charge that passes between its sides, and it wasn't relaxed. Another termination of this face needn't have one. Such a field tilts a slab's levels, and makes its energy depend on its thickness. So its figures are unreliable, and none is given as a value.", "The remaining notes are on the crystal's structure and ground state.", "Learned potentials relaxed some other structures of this formula and put them higher, and DFT didn't calculate them, so one may still be lower."], "on_the_method": {"known_error": "None applies, since it gives no value."}}, "run_times": {"this_property": ["The learned potential PET-OMat, first guess at the structure, which DFT may not use (22 atoms): 11 s on 4 vCPUs (AMD EPYC).", "The learned potential PET-OMat, screening and relaxations of candidate slabs, 6 runs (at most 128 atoms): from 59 s (1 face) to 8.8 min (14 faces) on 16 vCPUs, summing to 19 min.", "r²SCAN single point, 33 runs: from 11 s (22 atoms, 56 k-points) to 8.4 min (110 atoms, 32 k-points, cell with vacuum) on 16 vCPUs (AMD EPYC), summing to 83 min.", "r²SCAN single point, 6 runs (22 atoms): from 25 s (3×3×3 k-mesh) to 43 s (30 k-points) on 4 vCPUs (AMD EPYC), summing to 3.5 min.", "r²SCAN relaxation in a fixed cell, 5 runs (cell with vacuum): from 49 s (44 atoms, 6 k-points, 8 steps) to 2.9 min (66 atoms, 15 k-points, 6 steps) on 16 vCPUs (AMD EPYC), summing to 11 min.", "r²SCAN single point with band energies (88 atoms, 8 k-points, bands at 17 k-points, cell with vacuum): 3.1 min on 16 vCPUs (AMD EPYC).", "r²SCAN single point with band energies, 2 runs (22 atoms, bands at 1 k-point): 24 s (15 k-points) and 29 s (36 k-points) on 4 vCPUs (AMD EPYC).", "HSE06 single point (22 atoms, 36 k-points): 38 s on 32 vCPUs (AMD EPYC).", "Together these used 31 vCPU-hours.", "These runs were for 10 cuts of its faces together."]}}